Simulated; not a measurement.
{"material": "amorphous Hf₂Y₂O₇ on 4H-SiC", "family": "amorphous insulators on GaN and silicon carbide", "design": {"channel": "4H-SiC", "host": "Y", "guest": "Hf", "share": 0.5, "nitrogen": 0}, "what": "one periodic stack of amorphous Hf₂Y₂O₇ and 4H-SiC(0001), with two interfaces", "formula": "Hf16Y16C120H24O68Si120", "method": "Quenched from the melt with the learned potential PET-MAD, and partly relaxed in r²SCAN with the channel's inner planes held. The barriers use this stack's line-up, HSE06 edges for the channel, and dielectric-dependent PBE0 edges for the vibrating glass. The channel is two mirrored halves, whose backs are capped with hydrogen and face each other across a gap.", "check_against_measurements": {"summary": "Barriers for holes were compared with 18 photoemission values from three groups, mostly of simple oxides on GaN. A change of insulator within one group's values was 0.63 eV off, against 1.03 eV for predicting no change, but among the metal oxides alone it was hardly better than predicting no change. Barriers for electrons failed the same check (1.6 eV off, no better than no change), and oxynitrides, the interface's own dipole and the other properties are unchecked.", "properties": {"barrier for holes": {"bar": "missed, with an error in a change of 0.63 eV, where 0.5 was allowed and predicting no change gives 1.03", "least_change_taken_as_resolved": "0.65 eV"}}, "failed": {"barrier for electrons": "an error in a change of 1.63 eV, against a bar of 0.50 and 1.60 for predicting no change"}}, "known_limit": "Against 12 measured cases on GaN and SiC, ten of this method's conduction edges were within about 0.8 eV, as often high as low. MgO's was about 3 eV too low, and that of an oxide of Al and Ti 1.5 eV too high. So a change in the barrier for electrons between insulators was no better than predicting none.", "caveats": ["By our own rule, a cell is partly crystallised if its cations' strongest Bragg peak is over half a perfect crystal's. Glassy ones have 0.15 to 0.4 of it, and some lie between.", "The hybrid's gaps of these glasses can miss those of real films by about 2 eV either way. Silica's is 9.9 eV against a measured 8.9 (Afanas'ev and Stesmans, 2000), and MgO's barriers on GaN are 2.3 eV for holes and 0.1 for electrons, against a measured 1.2 and 2.8 (Supardan and colleagues, 2019)."], "against_photoemission": "This very pair wasn't compared. In the check's Al₂Hf₂O₇ on 4H-SiC, the insulator's conduction edge over the channel's valence edge is 0.24 eV below one group's measured value, and the barrier for holes is 1.01 eV above one group's measured value. In the check's HfO₂ on 4H-SiC, the insulator's conduction edge over the channel's valence edge is 0.23 eV above one group's measured value, and the barrier for holes is 0.57 eV above one group's measured value. This design may miss by another amount.", "quench_ps": 13.8, "partly_crystallised": false, "strongest_bragg_peak_of_the_cations": 0.378, "barriers_ev": {"electrons": 0.536, "holes": 2.512}, "r2scan_gap_at_one_k_point_ev": 2.992, "largest_force_left_ev_angstrom": 0.131, "structure_from_learned_potential": {"lattice_angstrom": [[9.228, 5.328, 0.0], [-9.228, 5.328, 0.0], [0.0, 0.0, 44.208]], "sites_fractional": [["Si", 0.0048, 0.5067, 0.6205], ["Si", 0.1715, 0.8421, 0.6192], ["Si", 0.9952, 0.9998, 0.6192], ["Si", 0.1679, 0.332, 0.6213], ["Si", 0.3327, 0.6631, 0.6199], ["Si", 0.3401, 0.1688, 0.6206], ["Si", 0.5065, 0.5031, 0.6209], ["Si", 0.6675, 0.8332, 0.6194], ["Si", 0.5044, 0.9993, 0.62], ["Si", 0.6692, 0.3355, 0.6198], ["Si", 0.8407, 0.6714, 0.6199], ["Si", 0.8351, 0.1747, 0.6198], ["C", 0.1698, 0.6719, 0.6059], ["C", 0.3393, 0.004, 0.6056], ["C", 0.1688, 0.1658, 0.6071], ["C", 0.336, 0.4977, 0.6063], ["C", 0.4997, 0.8307, 0.6058], ["C", 0.5028, 0.3359, 0.6061], ["C", 0.6717, 0.6686, 0.6058], ["C", 0.8319, 0.0037, 0.6054], ["C", 0.6675, 0.1693, 0.6054], ["C", 0.8365, 0.5022, 0.6061], ["C", 0.0023, 0.8371, 0.6052], ["C", 0.005, 0.339, 0.6062], ["Si", 0.1672, 0.6675, 0.5631], ["Si", 0.3345, 0.0009, 0.563], ["Si", 0.1672, 0.1667, 0.5635], ["Si", 0.3337, 0.4992, 0.5634], ["Si", 0.4997, 0.8327, 0.5631], ["Si", 0.5002, 0.3337, 0.5632], ["Si", 0.6674, 0.6668, 0.5631], ["Si", 0.8328, 0.0006, 0.5629], ["Si", 0.6666, 0.1672, 0.5629], ["Si", 0.8338, 0.5001, 0.5631], ["Si", 0.0, 0.8338, 0.5627], ["Si", 0.001, 0.3346, 0.5633], ["C", 0.1667, 0.5, 0.5488], ["C", 0.3333, 0.8333, 0.5488], ["C", 0.1667, 1.0, 0.5488], ["C", 0.3333, 0.3333, 0.5488], ["C", 0.5, 0.6667, 0.5488], ["C", 0.5, 0.1667, 0.5488], ["C", 0.6667, 0.5, 0.5488], ["C", 0.8333, 0.8333, 0.5488], ["C", 0.6667, 1.0, 0.5488], ["C", 0.8333, 0.3333, 0.5488], ["C", 0.0, 0.6667, 0.5488], ["C", 0.0, 0.1667, 0.5488], ["Si", 0.1667, 0.5, 0.506], ["Si", 0.3333, 0.8333, 0.506], ["Si", 0.1667, 1.0, 0.506], ["Si", 0.3333, 0.3333, 0.506], ["Si", 0.5, 0.6667, 0.506], ["Si", 0.5, 0.1667, 0.506], ["Si", 0.6667, 0.5, 0.506], ["Si", 0.8333, 0.8333, 0.506], ["Si", 0.6667, 1.0, 0.506], ["Si", 0.8333, 0.3333, 0.506], ["Si", 0.0, 0.6667, 0.506], ["Si", 0.0, 0.1667, 0.506], ["C", 0.1667, 0.6667, 0.4917], ["C", 0.3333, 0.0, 0.4917], ["C", 0.1667, 0.1667, 0.4917], ["C", 0.3333, 0.5, 0.4917], ["C", 0.5, 0.8333, 0.4917], ["C", 0.5, 0.3333, 0.4917], ["C", 0.6667, 0.6667, 0.4917], ["C", 0.8333, 0.0, 0.4917], ["C", 0.6667, 0.1667, 0.4917], ["C", 0.8333, 0.5, 0.4917], ["C", 0.0, 0.8333, 0.4917], ["C", 0.0, 0.3333, 0.4917], ["Si", 0.1667, 0.6667, 0.449], ["Si", 0.3333, 0.0, 0.449], ["Si", 0.1667, 0.1667, 0.449], ["Si", 0.3333, 0.5, 0.449], ["Si", 0.5, 0.8333, 0.449], ["Si", 0.5, 0.3333, 0.449], ["Si", 0.6667, 0.6667, 0.449], ["Si", 0.8333, 0.0, 0.449], ["Si", 0.6667, 0.1667, 0.449], ["Si", 0.8333, 0.5, 0.449], ["Si", 0.0, 0.8333, 0.449], ["Si", 0.0, 0.3333, 0.449], ["C", 1.0, 0.5, 0.4349], ["C", 0.1667, 0.8333, 0.4349], ["C", 0.0, 0.0, 0.4349], ["C", 0.1667, 0.3333, 0.4349], ["C", 0.3333, 0.6667, 0.4349], ["C", 0.3333, 0.1667, 0.4349], ["C", 0.5, 0.5, 0.4349], ["C", 0.6667, 0.8333, 0.4349], ["C", 0.5, 1.0, 0.4349], ["C", 0.6667, 0.3333, 0.4349], ["C", 0.8333, 0.6667, 0.4349], ["C", 0.8333, 0.1667, 0.4349], ["Si", 1.0, 0.5, 0.3921], ["Si", 0.1667, 0.8333, 0.3921], ["Si", 0.0, 0.0, 0.3921], ["Si", 0.1667, 0.3333, 0.3921], ["Si", 0.3333, 0.6667, 0.3921], ["Si", 0.3333, 0.1667, 0.3921], ["Si", 0.5, 0.5, 0.3921], ["Si", 0.6667, 0.8333, 0.3921], ["Si", 0.5, 1.0, 0.3921], ["Si", 0.6667, 0.3333, 0.3921], ["Si", 0.8333, 0.6667, 0.3921], ["Si", 0.8333, 0.1667, 0.3921], ["C", 0.1667, 0.6667, 0.3778], ["C", 0.3333, 0.0, 0.3778], ["C", 0.1667, 0.1667, 0.3778], ["C", 0.3333, 0.5, 0.3778], ["C", 0.5, 0.8333, 0.3778], ["C", 0.5, 0.3333, 0.3778], ["C", 0.6667, 0.6667, 0.3778], ["C", 0.8333, 0.0, 0.3778], ["C", 0.6667, 0.1667, 0.3778], ["C", 0.8333, 0.5, 0.3778], ["C", 0.0, 0.8333, 0.3778], ["C", 0.0, 0.3333, 0.3778], ["H", 0.1667, 0.6667, 0.3536], ["H", 0.3333, 0.0, 0.3536], ["H", 0.1667, 0.1667, 0.3536], ["H", 0.3333, 0.5, 0.3536], ["H", 0.5, 0.8333, 0.3536], ["H", 0.5, 0.3333, 0.3536], ["H", 0.6667, 0.6667, 0.3536], ["H", 0.8333, 0.0, 0.3536], ["H", 0.6667, 0.1667, 0.3536], ["H", 0.8333, 0.5, 0.3536], ["H", 0.0, 0.8333, 0.3536], ["H", 0.0, 0.3333, 0.3536], ["Si", 0.0003, 0.5042, 0.0001], ["Si", 0.1645, 0.8354, 0.0006], ["Si", 0.998, 0.0057, 0.0003], ["Si", 0.162, 0.3355, 0.0004], ["Si", 0.3317, 0.6659, 0.999], ["Si", 0.332, 0.1716, 0.0002], ["Si", 0.4996, 0.5022, 0.0003], ["Si", 0.6679, 0.8372, 0.9988], ["Si", 0.5009, 0.0022, 0.9994], ["Si", 0.6651, 0.3369, 0.9995], ["Si", 0.8358, 0.6732, 0.9997], ["Si", 0.8339, 0.1723, 0.9991], ["C", 0.167, 0.6696, 0.0143], ["C", 0.3345, 0.0037, 0.0134], ["C", 0.1661, 0.1706, 0.0143], ["C", 0.3317, 0.5005, 0.014], ["C", 0.5, 0.8353, 0.013], ["C", 0.4994, 0.336, 0.0145], ["C", 0.6663, 0.6703, 0.0137], ["C", 0.8308, 0.0042, 0.0138], ["C", 0.6662, 0.1692, 0.0133], ["C", 0.8324, 0.5032, 0.0135], ["C", 0.0005, 0.8387, 0.0147], ["C", 0.9975, 0.3359, 0.0146], ["Si", 0.1667, 0.667, 0.0568], ["Si", 0.3338, 0.0007, 0.0567], ["Si", 0.1668, 0.1674, 0.057], ["Si", 0.333, 0.5, 0.0568], ["Si", 0.5001, 0.8337, 0.0564], ["Si", 0.5, 0.3339, 0.057], ["Si", 0.6666, 0.6675, 0.0566], ["Si", 0.8325, 0.0006, 0.0567], ["Si", 0.6667, 0.1669, 0.0566], ["Si", 0.8331, 0.5005, 0.0565], ["Si", 1.0, 0.8341, 0.057], ["Si", 0.9994, 0.3335, 0.0571], ["C", 0.1667, 0.5, 0.0711], ["C", 0.3333, 0.8333, 0.0711], ["C", 0.1667, 1.0, 0.0711], ["C", 0.3333, 0.3333, 0.0711], ["C", 0.5, 0.6667, 0.0711], ["C", 0.5, 0.1667, 0.0711], ["C", 0.6667, 0.5, 0.0711], ["C", 0.8333, 0.8333, 0.0711], ["C", 0.6667, 1.0, 0.0711], ["C", 0.8333, 0.3333, 0.0711], ["C", 0.0, 0.6667, 0.0711], ["C", 0.0, 0.1667, 0.0711], ["Si", 0.1667, 0.5, 0.1139], ["Si", 0.3333, 0.8333, 0.1139], ["Si", 0.1667, 1.0, 0.1139], ["Si", 0.3333, 0.3333, 0.1139], ["Si", 0.5, 0.6667, 0.1139], ["Si", 0.5, 0.1667, 0.1139], ["Si", 0.6667, 0.5, 0.1139], ["Si", 0.8333, 0.8333, 0.1139], ["Si", 0.6667, 1.0, 0.1139], ["Si", 0.8333, 0.3333, 0.1139], ["Si", 0.0, 0.6667, 0.1139], ["Si", 0.0, 0.1667, 0.1139], ["C", 0.1667, 0.6667, 0.1282], ["C", 0.3333, 0.0, 0.1282], ["C", 0.1667, 0.1667, 0.1282], ["C", 0.3333, 0.5, 0.1282], ["C", 0.5, 0.8333, 0.1282], ["C", 0.5, 0.3333, 0.1282], ["C", 0.6667, 0.6667, 0.1282], ["C", 0.8333, 0.0, 0.1282], ["C", 0.6667, 0.1667, 0.1282], ["C", 0.8333, 0.5, 0.1282], ["C", 0.0, 0.8333, 0.1282], ["C", 0.0, 0.3333, 0.1282], ["Si", 0.1667, 0.6667, 0.1709], ["Si", 0.3333, 0.0, 0.1709], ["Si", 0.1667, 0.1667, 0.1709], ["Si", 0.3333, 0.5, 0.1709], ["Si", 0.5, 0.8333, 0.1709], ["Si", 0.5, 0.3333, 0.1709], ["Si", 0.6667, 0.6667, 0.1709], ["Si", 0.8333, 0.0, 0.1709], ["Si", 0.6667, 0.1667, 0.1709], ["Si", 0.8333, 0.5, 0.1709], ["Si", 0.0, 0.8333, 0.1709], ["Si", 0.0, 0.3333, 0.1709], ["C", 1.0, 0.5, 0.185], ["C", 0.1667, 0.8333, 0.185], ["C", 0.0, 0.0, 0.185], ["C", 0.1667, 0.3333, 0.185], ["C", 0.3333, 0.6667, 0.185], ["C", 0.3333, 0.1667, 0.185], ["C", 0.5, 0.5, 0.185], ["C", 0.6667, 0.8333, 0.185], ["C", 0.5, 1.0, 0.185], ["C", 0.6667, 0.3333, 0.185], ["C", 0.8333, 0.6667, 0.185], ["C", 0.8333, 0.1667, 0.185], ["Si", 1.0, 0.5, 0.2278], ["Si", 0.1667, 0.8333, 0.2278], ["Si", 0.0, 0.0, 0.2278], ["Si", 0.1667, 0.3333, 0.2278], ["Si", 0.3333, 0.6667, 0.2278], ["Si", 0.3333, 0.1667, 0.2278], ["Si", 0.5, 0.5, 0.2278], ["Si", 0.6667, 0.8333, 0.2278], ["Si", 0.5, 1.0, 0.2278], ["Si", 0.6667, 0.3333, 0.2278], ["Si", 0.8333, 0.6667, 0.2278], ["Si", 0.8333, 0.1667, 0.2278], ["C", 0.1667, 0.6667, 0.2421], ["C", 0.3333, 0.0, 0.2421], ["C", 0.1667, 0.1667, 0.2421], ["C", 0.3333, 0.5, 0.2421], ["C", 0.5, 0.8333, 0.2421], ["C", 0.5, 0.3333, 0.2421], ["C", 0.6667, 0.6667, 0.2421], ["C", 0.8333, 0.0, 0.2421], ["C", 0.6667, 0.1667, 0.2421], ["C", 0.8333, 0.5, 0.2421], ["C", 0.0, 0.8333, 0.2421], ["C", 0.0, 0.3333, 0.2421], ["H", 0.1667, 0.6667, 0.2663], ["H", 0.3333, 0.0, 0.2663], ["H", 0.1667, 0.1667, 0.2663], ["H", 0.3333, 0.5, 0.2663], ["H", 0.5, 0.8333, 0.2663], ["H", 0.5, 0.3333, 0.2663], ["H", 0.6667, 0.6667, 0.2663], ["H", 0.8333, 0.0, 0.2663], ["H", 0.6667, 0.1667, 0.2663], ["H", 0.8333, 0.5, 0.2663], ["H", 0.0, 0.8333, 0.2663], ["H", 0.0, 0.3333, 0.2663], ["O", 0.0186, 0.5264, 0.6579], ["O", 0.8975, 0.6777, 0.773], ["O", 0.8875, 0.1772, 0.8991], ["Y", 0.0548, 0.9167, 0.9324], ["Y", 0.8091, 0.0207, 0.684], ["Hf", 0.1438, 0.4772, 0.6867], ["O", 0.4395, 0.0138, 0.7308], ["O", 0.3074, 0.0014, 0.9123], ["O", 0.45, 0.2829, 0.905], ["O", 0.4732, 0.7829, 0.7828], ["O", 0.6932, 0.1551, 0.8352], ["O", 0.9902, 0.3658, 0.7187], ["O", 0.9729, 0.0917, 0.837], ["O", 0.1876, 0.9229, 0.8499], ["O", 0.6697, 0.1395, 0.7731], ["O", 0.6303, 0.1589, 0.9044], ["Y", 0.155, 0.0917, 0.6869], ["Hf", 0.339, 0.6184, 0.8846], ["O", 0.0042, 0.4994, 0.9633], ["O", 0.3311, 0.6624, 0.9626], ["O", 0.3262, 0.5865, 0.8397], ["Hf", 0.1235, 0.8342, 0.8094], ["O", 0.8423, 0.6881, 0.9633], ["Hf", 0.3, 0.0533, 0.7546], ["O", 0.193, 0.6815, 0.8927], ["Hf", 0.5768, 0.9432, 0.7545], ["Y", 0.4946, 0.683, 0.6895], ["O", 0.3223, 0.6381, 0.6567], ["Hf", 0.0659, 0.7271, 0.6902], ["O", 0.6077, 0.6089, 0.8334], ["Y", 0.1166, 0.2955, 0.745], ["O", 0.3516, 0.1685, 0.6584], ["O", 0.9104, 0.4378, 0.9038], ["O", 0.4438, 0.2424, 0.7747], ["Y", 0.4763, 0.4189, 0.7418], ["Y", 0.8411, 0.4201, 0.7484], ["O", 0.6264, 0.3501, 0.7183], ["O", 0.2794, 0.2045, 0.7286], ["Y", 0.6738, 0.6668, 0.9336], ["O", 0.9803, 0.0781, 0.7193], ["O", 0.9886, 0.3331, 0.7814], ["Hf", 0.9949, 0.3579, 0.9337], ["O", 0.665, 0.3412, 0.6574], ["Y", 0.5238, 0.4255, 0.8644], ["Hf", 0.469, 0.619, 0.8024], ["Hf", 0.546, 0.1796, 0.8056], ["O", 0.4662, 0.2058, 0.8451], ["O", 0.8763, 0.7487, 0.9046], ["Hf", 0.4977, 0.1766, 0.9353], ["O", 0.9939, 0.017, 0.964], ["O", 0.8574, 0.672, 0.6574], ["O", 0.6477, 0.3232, 0.9626], ["O", 0.5138, 0.9995, 0.6566], ["Y", 0.8394, 0.1233, 0.8055], ["O", 0.7227, 0.3914, 0.794], ["O", 0.9349, 0.7123, 0.8327], ["O", 0.1036, 0.967, 0.7779], ["O", 0.8835, 0.5841, 0.7123], ["Y", 0.9643, 0.6415, 0.8783], ["O", 0.9752, 0.9955, 0.6562], ["O", 0.1235, 0.1026, 0.8996], ["O", 0.9983, 0.3616, 0.8473], ["Y", 0.3194, 0.3574, 0.9319], ["Hf", 0.0667, 0.2188, 0.8704], ["O", 0.2828, 0.4533, 0.7851], ["O", 0.1634, 0.8374, 0.9636], ["O", 0.298, 0.4694, 0.7154], ["Hf", 0.2898, 0.1011, 0.8738], ["O", 0.6734, 0.8419, 0.9609], ["O", 0.1697, 0.8627, 0.6559], ["O", 0.6648, 0.8282, 0.6564], ["Hf", 0.7806, 0.2831, 0.8726], ["Hf", 0.1309, 0.4759, 0.8126], ["O", 0.1959, 0.6688, 0.7062], ["O", 0.5305, 0.5164, 0.6581], ["O", 0.6001, 0.5794, 0.7769], ["O", 0.3354, 0.1802, 0.9626], ["O", 0.1479, 0.3348, 0.9631], ["Y", 0.5127, 0.1469, 0.6874], ["O", 0.2768, 0.2886, 0.8591], ["O", 0.1315, 0.6514, 0.8033], ["O", 0.5044, 0.005, 0.9604], ["Y", 0.6911, 0.0089, 0.9267], ["O", 0.4999, 0.5003, 0.9629], ["O", 0.7485, 0.4496, 0.8594], ["Y", 0.9066, 0.866, 0.7495], ["O", 0.3534, 0.9813, 0.7939], ["O", 0.1111, 0.9016, 0.7169], ["Hf", 0.7034, 0.5178, 0.6853], ["O", 0.8338, 0.1876, 0.6562], ["O", 0.8376, 0.1833, 0.9611], ["Hf", 0.7598, 0.583, 0.8072], ["O", 0.1762, 0.4163, 0.9044], ["O", 0.7734, 0.9513, 0.7708], ["O", 0.493, 0.8102, 0.9044], ["O", 0.6202, 0.8945, 0.7143], ["O", 0.4768, 0.5461, 0.9004], ["Y", 0.3112, 0.8094, 0.9329], ["O", 0.6279, 0.6113, 0.7134], ["O", 0.1602, 0.3243, 0.6588]]}, "structure_after_r2scan": {"lattice_angstrom": [[9.228, 5.328, 0.0], [-9.228, 5.328, 0.0], [0.0, 0.0, 44.208]], "sites_fractional": [["Si", 0.0034, 0.5037, 0.6206], ["Si", 0.17, 0.8394, 0.6193], ["Si", 0.994, 0.997, 0.6191], ["Si", 0.1664, 0.3293, 0.6212], ["Si", 0.3313, 0.6606, 0.6201], ["Si", 0.3387, 0.166, 0.6207], ["Si", 0.5052, 0.5007, 0.6206], ["Si", 0.6661, 0.8306, 0.6192], ["Si", 0.5027, 0.9965, 0.6197], ["Si", 0.6673, 0.3324, 0.6197], ["Si", 0.8388, 0.6684, 0.6197], ["Si", 0.8334, 0.1722, 0.62], ["C", 0.1686, 0.6695, 0.6062], ["C", 0.3377, 0.0014, 0.6055], ["C", 0.1677, 0.1636, 0.6072], ["C", 0.3348, 0.4959, 0.6064], ["C", 0.4983, 0.8283, 0.6058], ["C", 0.5014, 0.3335, 0.6061], ["C", 0.6707, 0.6665, 0.6057], ["C", 0.8309, 0.0018, 0.6055], ["C", 0.6664, 0.1669, 0.6054], ["C", 0.8352, 0.4994, 0.6062], ["C", 0.001, 0.8344, 0.6052], ["C", 0.0034, 0.3364, 0.6064], ["Si", 0.1671, 0.6672, 0.5632], ["Si", 0.3343, 0.0004, 0.563], ["Si", 0.1671, 0.1662, 0.5635], ["Si", 0.3336, 0.4989, 0.5634], ["Si", 0.4992, 0.8321, 0.5631], ["Si", 0.4999, 0.3331, 0.5632], ["Si", 0.6674, 0.6665, 0.563], ["Si", 0.8325, 0.0003, 0.5629], ["Si", 0.6665, 0.1668, 0.5629], ["Si", 0.8336, 0.4996, 0.5632], ["Si", 0.9998, 0.8333, 0.5627], ["Si", 0.0007, 0.3342, 0.5634], ["C", 0.1667, 0.5, 0.5488], ["C", 0.3333, 0.8333, 0.5488], ["C", 0.1667, 1.0, 0.5488], ["C", 0.3333, 0.3333, 0.5488], ["C", 0.5, 0.6667, 0.5488], ["C", 0.5, 0.1667, 0.5488], ["C", 0.6667, 0.5, 0.5488], ["C", 0.8333, 0.8333, 0.5488], ["C", 0.6667, 1.0, 0.5488], ["C", 0.8333, 0.3333, 0.5488], ["C", 0.0, 0.6667, 0.5488], ["C", 0.0, 0.1667, 0.5488], ["Si", 0.1667, 0.5, 0.506], ["Si", 0.3333, 0.8333, 0.506], ["Si", 0.1667, 1.0, 0.506], ["Si", 0.3333, 0.3333, 0.506], ["Si", 0.5, 0.6667, 0.506], ["Si", 0.5, 0.1667, 0.506], ["Si", 0.6667, 0.5, 0.506], ["Si", 0.8333, 0.8333, 0.506], ["Si", 0.6667, 1.0, 0.506], ["Si", 0.8333, 0.3333, 0.506], ["Si", 0.0, 0.6667, 0.506], ["Si", 0.0, 0.1667, 0.506], ["C", 0.1667, 0.6667, 0.4917], ["C", 0.3333, 0.0, 0.4917], ["C", 0.1667, 0.1667, 0.4917], ["C", 0.3333, 0.5, 0.4917], ["C", 0.5, 0.8333, 0.4917], ["C", 0.5, 0.3333, 0.4917], ["C", 0.6667, 0.6667, 0.4917], ["C", 0.8333, 0.0, 0.4917], ["C", 0.6667, 0.1667, 0.4917], ["C", 0.8333, 0.5, 0.4917], ["C", 0.0, 0.8333, 0.4917], ["C", 0.0, 0.3333, 0.4917], ["Si", 0.1667, 0.6667, 0.449], ["Si", 0.3333, 0.0, 0.449], ["Si", 0.1667, 0.1667, 0.449], ["Si", 0.3333, 0.5, 0.449], ["Si", 0.5, 0.8333, 0.449], ["Si", 0.5, 0.3333, 0.449], ["Si", 0.6667, 0.6667, 0.449], ["Si", 0.8333, 0.0, 0.449], ["Si", 0.6667, 0.1667, 0.449], ["Si", 0.8333, 0.5, 0.449], ["Si", 0.0, 0.8333, 0.449], ["Si", 0.0, 0.3333, 0.449], ["C", 1.0, 0.5, 0.4349], ["C", 0.1667, 0.8333, 0.4349], ["C", 0.0, 0.0, 0.4349], ["C", 0.1667, 0.3333, 0.4349], ["C", 0.3333, 0.6667, 0.4349], ["C", 0.3333, 0.1667, 0.4349], ["C", 0.5, 0.5, 0.4349], ["C", 0.6667, 0.8333, 0.4349], ["C", 0.5, 1.0, 0.4349], ["C", 0.6667, 0.3333, 0.4349], ["C", 0.8333, 0.6667, 0.4349], ["C", 0.8333, 0.1667, 0.4349], ["Si", 1.0, 0.5, 0.3921], ["Si", 0.1667, 0.8333, 0.3921], ["Si", 0.0, 0.0, 0.3921], ["Si", 0.1667, 0.3333, 0.3921], ["Si", 0.3333, 0.6667, 0.3921], ["Si", 0.3333, 0.1667, 0.3921], ["Si", 0.5, 0.5, 0.3921], ["Si", 0.6667, 0.8333, 0.3921], ["Si", 0.5, 1.0, 0.3921], ["Si", 0.6667, 0.3333, 0.3921], ["Si", 0.8333, 0.6667, 0.3921], ["Si", 0.8333, 0.1667, 0.3921], ["C", 0.1667, 0.6667, 0.3778], ["C", 0.3333, 0.0, 0.3778], ["C", 0.1667, 0.1667, 0.3778], ["C", 0.3333, 0.5, 0.3778], ["C", 0.5, 0.8333, 0.3778], ["C", 0.5, 0.3333, 0.3778], ["C", 0.6667, 0.6667, 0.3778], ["C", 0.8333, 0.0, 0.3778], ["C", 0.6667, 0.1667, 0.3778], ["C", 0.8333, 0.5, 0.3778], ["C", 0.0, 0.8333, 0.3778], ["C", 0.0, 0.3333, 0.3778], ["H", 0.1667, 0.6667, 0.3536], ["H", 0.3333, 0.0, 0.3536], ["H", 0.1667, 0.1667, 0.3536], ["H", 0.3333, 0.5, 0.3536], ["H", 0.5, 0.8333, 0.3536], ["H", 0.5, 0.3333, 0.3536], ["H", 0.6667, 0.6667, 0.3536], ["H", 0.8333, 0.0, 0.3536], ["H", 0.6667, 0.1667, 0.3536], ["H", 0.8333, 0.5, 0.3536], ["H", 0.0, 0.8333, 0.3536], ["H", 0.0, 0.3333, 0.3536], ["Si", 0.9995, 0.5011, 0.9999], ["Si", 0.1638, 0.8315, 0.0009], ["Si", 0.9974, 0.0024, 0.0002], ["Si", 0.161, 0.3324, 0.0006], ["Si", 0.331, 0.6623, 0.9996], ["Si", 0.3311, 0.1678, 0.0005], ["Si", 0.4981, 0.4986, 0.0004], ["Si", 0.6667, 0.8338, 0.9991], ["Si", 0.4997, 0.9984, 0.9998], ["Si", 0.6635, 0.333, 0.9994], ["Si", 0.8343, 0.6701, 0.9996], ["Si", 0.8328, 0.169, 0.9994], ["C", 0.1659, 0.6661, 0.0144], ["C", 0.3334, 0.0004, 0.0135], ["C", 0.1652, 0.1676, 0.0143], ["C", 0.3309, 0.4973, 0.0142], ["C", 0.4992, 0.8323, 0.0133], ["C", 0.4986, 0.3331, 0.0145], ["C", 0.6652, 0.6671, 0.0137], ["C", 0.8305, 0.0013, 0.0138], ["C", 0.6652, 0.1663, 0.0134], ["C", 0.8315, 0.5004, 0.0131], ["C", 0.9996, 0.8356, 0.0145], ["C", 0.9968, 0.3334, 0.0146], ["Si", 0.1663, 0.6662, 0.0569], ["Si", 0.3336, 0.0001, 0.0567], ["Si", 0.1665, 0.1669, 0.057], ["Si", 0.3328, 0.4993, 0.0569], ["Si", 0.5, 0.8332, 0.0565], ["Si", 0.4998, 0.3333, 0.057], ["Si", 0.6664, 0.6668, 0.0566], ["Si", 0.8325, 0.0002, 0.0567], ["Si", 0.6665, 0.1664, 0.0566], ["Si", 0.8328, 0.5, 0.0564], ["Si", 0.9998, 0.8336, 0.0569], ["Si", 0.9992, 0.3331, 0.057], ["C", 0.1667, 0.5, 0.0711], ["C", 0.3333, 0.8333, 0.0711], ["C", 0.1667, 1.0, 0.0711], ["C", 0.3333, 0.3333, 0.0711], ["C", 0.5, 0.6667, 0.0711], ["C", 0.5, 0.1667, 0.0711], ["C", 0.6667, 0.5, 0.0711], ["C", 0.8333, 0.8333, 0.0711], ["C", 0.6667, 1.0, 0.0711], ["C", 0.8333, 0.3333, 0.0711], ["C", 0.0, 0.6667, 0.0711], ["C", 0.0, 0.1667, 0.0711], ["Si", 0.1667, 0.5, 0.1139], ["Si", 0.3333, 0.8333, 0.1139], ["Si", 0.1667, 1.0, 0.1139], ["Si", 0.3333, 0.3333, 0.1139], ["Si", 0.5, 0.6667, 0.1139], ["Si", 0.5, 0.1667, 0.1139], ["Si", 0.6667, 0.5, 0.1139], ["Si", 0.8333, 0.8333, 0.1139], ["Si", 0.6667, 1.0, 0.1139], ["Si", 0.8333, 0.3333, 0.1139], ["Si", 0.0, 0.6667, 0.1139], ["Si", 0.0, 0.1667, 0.1139], ["C", 0.1667, 0.6667, 0.1282], ["C", 0.3333, 0.0, 0.1282], ["C", 0.1667, 0.1667, 0.1282], ["C", 0.3333, 0.5, 0.1282], ["C", 0.5, 0.8333, 0.1282], ["C", 0.5, 0.3333, 0.1282], ["C", 0.6667, 0.6667, 0.1282], ["C", 0.8333, 0.0, 0.1282], ["C", 0.6667, 0.1667, 0.1282], ["C", 0.8333, 0.5, 0.1282], ["C", 0.0, 0.8333, 0.1282], ["C", 0.0, 0.3333, 0.1282], ["Si", 0.1667, 0.6667, 0.1709], ["Si", 0.3333, 0.0, 0.1709], ["Si", 0.1667, 0.1667, 0.1709], ["Si", 0.3333, 0.5, 0.1709], ["Si", 0.5, 0.8333, 0.1709], ["Si", 0.5, 0.3333, 0.1709], ["Si", 0.6667, 0.6667, 0.1709], ["Si", 0.8333, 0.0, 0.1709], ["Si", 0.6667, 0.1667, 0.1709], ["Si", 0.8333, 0.5, 0.1709], ["Si", 0.0, 0.8333, 0.1709], ["Si", 0.0, 0.3333, 0.1709], ["C", 1.0, 0.5, 0.185], ["C", 0.1667, 0.8333, 0.185], ["C", 0.0, 0.0, 0.185], ["C", 0.1667, 0.3333, 0.185], ["C", 0.3333, 0.6667, 0.185], ["C", 0.3333, 0.1667, 0.185], ["C", 0.5, 0.5, 0.185], ["C", 0.6667, 0.8333, 0.185], ["C", 0.5, 1.0, 0.185], ["C", 0.6667, 0.3333, 0.185], ["C", 0.8333, 0.6667, 0.185], ["C", 0.8333, 0.1667, 0.185], ["Si", 1.0, 0.5, 0.2278], ["Si", 0.1667, 0.8333, 0.2278], ["Si", 0.0, 0.0, 0.2278], ["Si", 0.1667, 0.3333, 0.2278], ["Si", 0.3333, 0.6667, 0.2278], ["Si", 0.3333, 0.1667, 0.2278], ["Si", 0.5, 0.5, 0.2278], ["Si", 0.6667, 0.8333, 0.2278], ["Si", 0.5, 1.0, 0.2278], ["Si", 0.6667, 0.3333, 0.2278], ["Si", 0.8333, 0.6667, 0.2278], ["Si", 0.8333, 0.1667, 0.2278], ["C", 0.1667, 0.6667, 0.2421], ["C", 0.3333, 0.0, 0.2421], ["C", 0.1667, 0.1667, 0.2421], ["C", 0.3333, 0.5, 0.2421], ["C", 0.5, 0.8333, 0.2421], ["C", 0.5, 0.3333, 0.2421], ["C", 0.6667, 0.6667, 0.2421], ["C", 0.8333, 0.0, 0.2421], ["C", 0.6667, 0.1667, 0.2421], ["C", 0.8333, 0.5, 0.2421], ["C", 0.0, 0.8333, 0.2421], ["C", 0.0, 0.3333, 0.2421], ["H", 0.1667, 0.6667, 0.2663], ["H", 0.3333, 0.0, 0.2663], ["H", 0.1667, 0.1667, 0.2663], ["H", 0.3333, 0.5, 0.2663], ["H", 0.5, 0.8333, 0.2663], ["H", 0.5, 0.3333, 0.2663], ["H", 0.6667, 0.6667, 0.2663], ["H", 0.8333, 0.0, 0.2663], ["H", 0.6667, 0.1667, 0.2663], ["H", 0.8333, 0.5, 0.2663], ["H", 0.0, 0.8333, 0.2663], ["H", 0.0, 0.3333, 0.2663], ["O", 0.0182, 0.5222, 0.6582], ["O", 0.8774, 0.642, 0.7708], ["O", 0.8839, 0.1669, 0.9], ["Y", 0.0438, 0.8964, 0.9335], ["Y", 0.8081, 0.0148, 0.6837], ["Hf", 0.1413, 0.4679, 0.6869], ["O", 0.4349, 0.0009, 0.7309], ["O", 0.3057, 0.9891, 0.9129], ["O", 0.4411, 0.268, 0.905], ["O", 0.4647, 0.7614, 0.7819], ["O", 0.6876, 0.1387, 0.8358], ["O", 0.987, 0.3573, 0.7191], ["O", 0.9578, 0.0672, 0.8388], ["O", 0.1812, 0.899, 0.8515], ["O", 0.6589, 0.1132, 0.7748], ["O", 0.6275, 0.1504, 0.9046], ["Y", 0.1521, 0.078, 0.6867], ["Hf", 0.3341, 0.606, 0.8849], ["O", 0.004, 0.4953, 0.963], ["O", 0.3308, 0.6561, 0.9632], ["O", 0.3197, 0.5702, 0.8401], ["Hf", 0.1254, 0.8179, 0.8103], ["O", 0.8394, 0.6867, 0.963], ["Hf", 0.292, 0.0339, 0.7545], ["O", 0.1892, 0.6687, 0.8937], ["Hf", 0.5717, 0.924, 0.7544], ["Y", 0.4945, 0.6751, 0.6887], ["O", 0.3198, 0.6341, 0.657], ["Hf", 0.0644, 0.7159, 0.6892], ["O", 0.6003, 0.5905, 0.8333], ["Y", 0.1092, 0.2794, 0.7447], ["O", 0.3504, 0.1632, 0.6586], ["O", 0.9079, 0.4285, 0.9031], ["O", 0.4352, 0.2222, 0.7749], ["Y", 0.4698, 0.4034, 0.7416], ["Y", 0.8388, 0.4224, 0.7482], ["O", 0.6253, 0.3429, 0.7184], ["O", 0.2747, 0.1879, 0.7289], ["Y", 0.666, 0.6597, 0.9333], ["O", 0.9765, 0.0633, 0.7194], ["O", 0.984, 0.3088, 0.7824], ["Hf", 0.9925, 0.351, 0.934], ["O", 0.6615, 0.3347, 0.6574], ["Y", 0.5133, 0.407, 0.8644], ["Hf", 0.4604, 0.5996, 0.8025], ["Hf", 0.5386, 0.16, 0.8059], ["O", 0.4565, 0.1859, 0.8453], ["O", 0.8675, 0.7333, 0.904], ["Hf", 0.4945, 0.1672, 0.9357], ["O", 0.9942, 0.0106, 0.9637], ["O", 0.8531, 0.6661, 0.6573], ["O", 0.6444, 0.3166, 0.9624], ["O", 0.5106, 0.9942, 0.6563], ["Y", 0.8304, 0.1009, 0.8059], ["O", 0.7126, 0.37, 0.7946], ["O", 0.929, 0.6976, 0.8311], ["O", 0.0929, 0.9362, 0.778], ["O", 0.8806, 0.5793, 0.7114], ["Y", 0.9587, 0.6315, 0.8775], ["O", 0.9733, 0.9905, 0.6561], ["O", 0.1135, 0.0808, 0.8995], ["O", 0.9929, 0.3437, 0.8477], ["Y", 0.3159, 0.3465, 0.9327], ["Hf", 0.0578, 0.1985, 0.8711], ["O", 0.2764, 0.4332, 0.7856], ["O", 0.163, 0.8295, 0.9639], ["O", 0.2928, 0.4548, 0.7153], ["Hf", 0.2818, 0.0824, 0.8746], ["O", 0.6707, 0.8365, 0.9612], ["O", 0.1674, 0.8585, 0.6561], ["O", 0.6626, 0.8238, 0.6563], ["Hf", 0.7777, 0.2711, 0.8725], ["Hf", 0.1241, 0.455, 0.8129], ["O", 0.1921, 0.6586, 0.7069], ["O", 0.5291, 0.5124, 0.6579], ["O", 0.5902, 0.5585, 0.7772], ["O", 0.334, 0.1736, 0.9629], ["O", 0.1464, 0.3298, 0.9633], ["Y", 0.511, 0.1386, 0.6874], ["O", 0.2663, 0.2683, 0.8585], ["O", 0.1219, 0.6295, 0.8039], ["O", 0.5021, 0.9978, 0.9607], ["Y", 0.6887, 0.0017, 0.9274], ["O", 0.4969, 0.4944, 0.963], ["O", 0.7417, 0.4354, 0.8586], ["Y", 0.8986, 0.8416, 0.7483], ["O", 0.3461, 0.9611, 0.7943], ["O", 0.1061, 0.8878, 0.717], ["Hf", 0.6994, 0.5105, 0.6848], ["O", 0.8311, 0.1832, 0.6566], ["O", 0.8353, 0.1782, 0.9613], ["Hf", 0.7508, 0.5621, 0.8075], ["O", 0.1723, 0.4031, 0.9044], ["O", 0.7671, 0.9295, 0.7705], ["O", 0.4915, 0.7961, 0.9051], ["O", 0.619, 0.8856, 0.7138], ["O", 0.4702, 0.5307, 0.9003], ["Y", 0.3094, 0.7988, 0.9334], ["O", 0.6244, 0.6019, 0.7138], ["O", 0.1576, 0.3197, 0.6586]]}, "definitions": "The barrier for holes is the channel's valence edge less the insulator's, and that for electrons is the insulator's conduction edge less the channel's. By our own rule, the glass's valence edge passes over one filled level for every 20 anions, which in oxides usually puts it 0.2 to 0.7 eV under the highest, and with nitrogen can put it further. Its conduction edge passes over up to as many empty levels that are spread over fewer than ten atoms.", "run_times": ["r²SCAN and HSE06 on the channel's crystal (8 atoms): 8 s on 16 vCPUs (Intel Xeon).", "melt, quench and vibrations of the glass with PET-MAD, 6 runs (99 atoms): 831 to 927 s each on 4 vCPUs (Intel Xeon).", "r²SCAN relaxation of the glass in the DFT code, 6 runs (99 atoms): 112 to 301 s each on 16 vCPUs (AMD EPYC, Intel Xeon).", "levels of the glass in the DFT code, once with HSE06 and twice with dielectric-dependent PBE0, 6 runs (99 atoms): 342 to 863 s each on 16 vCPUs (AMD EPYC, Intel Xeon).", "melt and quench of the insulator on the channel with PET-MAD, 10 runs (268 atoms): 1,264 to 1,493 s each on 16 vCPUs (AMD EPYC).", "r²SCAN relaxation of the stack in the DFT code, 10 runs (364 atoms): 239 to 1,013 s each on 16 vCPUs (AMD EPYC, Intel Xeon)."]}